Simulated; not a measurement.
{"formula": "KLa2AgS4", "space_group": "Cmcm", "property": "refractive index and optical absorption", "method": {"name": "r²SCAN+rVV10 by independent particles, moved to HSE06's gap, without excitons, local fields, phonons or spin–orbit coupling", "program": "dft", "known_error": "In our tests on 54 crystals with direct gaps over 1.2 eV, it missed the refractive index measured below the gap by 3% on average, while Abbe numbers were about a quarter too high, and absorption near the edge was often only half the measured."}, "notes": ["r²SCAN+rVV10 misplaces the f levels of La, so the transitions from or to them are unreliable.", "The onsets share the error of HSE06's gap. In our tests on 80 compounds of Cu or Ag, HSE06 missed the measured gap by 0.35 eV on average, and was usually too narrow.", "Coordinates of k are in the reciprocal axes of the conventional cell.", "The remaining notes are on the crystal's structure and ground state.", "r²SCAN+rVV10 puts Cu's and Ag's filled d levels too high, so such a compound's gap is typically 0.6 to 1.1 eV too narrow, and can close."], "structure": {"cell": {"a": 4.219, "b": 13.938, "c": 14.466}, "sites": [["K", "4c", 0, 0.1135, 0.25], ["Ag", "4c", 0, 0.8413, 0.25], ["La", "8f", 0, 0.3674, 0.0644], ["S", "4a", 0, 0, 0], ["S", "4c", 0, 0.4434, 0.25], ["S", "8f", 0, 0.2653, 0.6086]], "relaxed_in": "r²SCAN+rVV10", "starting_structure": "a calculated one from the Alexandria database"}, "values": {"refractive_index_at_long_wavelengths": 2.33, "electronic_permittivity": 5.43, "refractive_index_at_589_nm": 2.47, "refractive_index_at_589_nm_by_polarisation": {"along a": 2.49, "along b": 2.42, "along c": 2.51}, "birefringence_at_long_wavelengths": 0.076, "birefringence_at_589_nm": 0.092, "abbe_number": null, "onset_of_direct_absorption_at_1_per_μm_eV": 2.71, "onset_above_band_gap_eV": 0.37, "onset_of_direct_absorption_at_10_per_μm_eV": 3.57, "direct_absorption_at_589_nm_per_μm": 0, "efficiency_of_an_ideal_solar_cell_0.5_μm_thick_by_direct_absorption_percent": 7.0}, "ground_state": {"method": "r²SCAN+rVV10", "program": "dft", "energy_above_hull_meV_per_atom": 19, "magnetic_order": "none"}, "notes_on_the_results": {"notes": ["Every transition is moved up by 0.57 eV, which makes the least direct gap 2.42 eV, as in HSE06. The band gap in HSE06 is 2.35 eV, and without phonons nothing is absorbed between the two.", "The transition across r²SCAN+rVV10's least direct gap, at the zone-boundary point k = (0, 1, 0), is forbidden or nearly so: its Kane energy 2|p|²/m is under 0.01 eV. The first transition at that point whose mean Kane energy is 1 eV or more lies 1.19 eV higher.", "Some polarisation reaches 1 per μm at 2.59 eV, and at 3.48 eV all of them do, a spread of 0.89 eV. By axis, it is first reached at 3.48 eV along a, 2.60 eV along b and 2.59 eV along c. In between, the strongest absorption falls back to 1.0 per μm, at 3.19 eV.", "Up to 9 eV, the mean ε₂, smoothed by 0.1 eV, has peaks of 7.2 at 4.4 eV and 6.4 at 6.9 eV.", "The mean index rises by 0.1512 from 656 to 486 nm, for an Abbe number of 9.8, which doesn't count, since the crystal absorbs at or near those wavelengths.", "Sunlight (AM1.5G) offers 8.2 mA/cm² above the band gap of 2.35 eV, of which a film 500 nm thick on a mirror, with no reflection at its front, absorbs 3.8 by direct transitions. With only the radiative loss of a perfect absorber with that gap, a film's efficiency would be 7.0%."]}, "run_times": {"this_property": ["HSE06 single point with band energies (16 atoms, 24 k-points, bands at 2 k-points): 25 s on 16 vCPUs (AMD EPYC).", "r²SCAN+rVV10 single point with independent-particle optics (16 atoms, 48 k-points, 24-point k-mesh for the optics, 199 bands, k·p interpolation between the k-points): 2.2 min on 4 vCPUs (Intel Xeon).", "r²SCAN+rVV10 single point with independent-particle optics (16 atoms, 48 k-points, 1 k-point for the optics, 77 empty bands): 60 s on 4 vCPUs (Intel Xeon).", "Together these used 19 vCPU-minutes."]}}